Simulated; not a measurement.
{"formula": "WTe2", "space_group": "P6_3/mmc", "property": "relaxed structure and formation energy", "method": {"name": "r²SCAN+rVV10", "program": "our DFT code", "known_error": "On layered crystals in our tests, it missed measured formation enthalpies by 0.08 eV per atom and volumes by 1.9% on average. Its competing phases and elements may have used one too. Put on one zero, their energies agreed within 0.13 meV per atom in nine of ten, but about one magnetic run in fifty ended in another state."}, "notes": ["A learned potential took the relaxation's first steps, and DFT finished it. No distortion of lower symmetry was looked for, except any that an order of spins or orbitals brings, so the crystal may be unstable against one.", "The values with spin–orbit coupling rest on a further run, with no atom moved. All the others leave it out. In our tests on six compounds, our DFT code and VASP differed by 0.01 eV per atom on average in the coupling's effect on the formation energy.", "The hull is built from a list of measured and predicted phases of these elements, in the same method. Most of those were relaxed by a learned potential and then loosely by DFT, which in a few left the potential's cell as it was.", "In our tests the cohesive energies of 22 transition metals missed by 0.4 eV per atom on average, and a compound carries its elements' errors in proportion.", "The formation energy is relative to bcc W and trigonal Te.", "A real form can lie above another if it is made at high pressure or temperature. DFT can also misrank two forms, as r²SCAN puts rutile above anatase, and hcp Co above bcc.", "Without spin–orbit coupling, a narrow gap in r²SCAN+rVV10 of a compound of Sb, Te, Hg or Tl can be too wide as well as too narrow.", "With spin–orbit coupling a gap in r²SCAN+rVV10 is usually too narrow, so it needn't be nearer the real one than the gap without."], "structure": {"cell": {"a": 3.539, "c": 14.212}, "sites": [["W", "2c", "1/3", "2/3", 0.25], ["Te", "4f", "1/3", "2/3", 0.6234]], "relaxed_in": "r²SCAN+rVV10", "before_relaxation": {"source": "a calculated one from the Materials Project", "space_group": "P6_3/mmc", "cell": {"a": 3.562, "c": 14.847}, "sites": [["W", "2c", "1/3", "2/3", 0.25], ["Te", "4f", "1/3", "2/3", 0.6292]]}}, "values": {"formation_energy_eV_per_atom": -0.084, "energy_above_hull_meV_per_atom": 30, "cohesive_energy_eV_per_atom": 4.55, "band_gap_eV": 0.97, "gap_is_direct": false, "least_direct_gap_eV": 1.08, "density_g_per_cm3": 9.46, "volume_Å3_per_atom": 25.69, "magnetic_order": "none", "formation_energy_with_spin_orbit_eV_per_atom": -0.054, "band_gap_with_spin_orbit_eV": 0.78, "least_direct_gap_with_spin_orbit_eV": 0.83, "dimensions_of_bonding": 2, "is_polar": false, "nearest_neighbours_Å": {"W–Te": 2.72}, "neighbours": {"W": "6 Te at 2.72 Å and 6 W at 3.54 Å [WTe₆ trigonal prism]", "Te": "3 W at 2.72 Å"}, "lowest_mixture_of_other_formulas": [{"formula": "W3Te4", "space_group": "R-3", "share_of_atoms": 0.778, "formation_energy_eV_per_atom": -0.055, "structure_is_by_analogy": true}, {"formula": "Te", "share_of_atoms": 0.222}], "energy_above_that_mixture_meV_per_atom": -41}, "measured": ["Measured on WTe2 (1T'): band gap 0.06 eV (monolayer, film, epitaxial, approximate, spin-orbit gap, STS and ARPES).", "Measured on WTe2 (1T', 6-layer polytype): band gap 0.06 eV (quantum spin Hall monolayer on bilayer graphene/6H-SiC, scanning tunneling spectroscopy).", "Measured on WTe2 (1T' monolayer, Pmn21): band gap 0.06 eV (monolayer, film, doped, ARPES).", "Measured on WTe2 (orthorhombic, Pmn21): density 9.43 g/cm³ (298 K).", "Measured on WTe2 (Pmn21): density 9.43 g/cm³.", "Measured on WTe2 (Pmn21): formation enthalpy -38 kJ/mol (single crystal, 298.15 K, fluorine combustion calorimetry)."], "notes_on_the_results": {"notes": ["Through its 6 Te, W shares edges with 6 W.", "The strongest bonds, judged by their lengths, form layers, and the shortest contact between those is Te–Te at 4.06 Å.", "The crystal lies 30 meV per atom above another structure of this formula, one from the Materials Project in space group Pmn2_1. That structure has a formation energy of −0.115 eV per atom and 26.3 Å³ per atom, and is listed with 12 atoms in its primitive cell. On its own mesh of k-points, that structure's gap is zero in r²SCAN+rVV10. The Materials Project or the COD lists a sample in that space group.", "The relaxed crystal is itself among the listed phases, one from the Materials Project, and the Materials Project or the COD lists a sample in its space group.", "No moments survive from a start with parallel spins.", "The band gap is indirect, from K to a point near k = (0.2, 0.19, 0). The least direct gap lies at K. Here k is in the reciprocal axes of the conventional cell."]}, "run_times": {"relaxation_and_ground_state": ["Our DFT code, r²SCAN+rVV10 single point, 2 runs (6 atoms): 9 s (72 k-points) and 11 s (98 k-points, spin-polarised) on 4 vCPUs (AMD EPYC).", "Our DFT code, r²SCAN+rVV10 relaxation, 2 runs (6 atoms): 14 s (363 k-points, 4 steps) and 15 s (98 k-points, 7 steps) on 4 vCPUs (AMD EPYC).", "Our DFT code, r²SCAN+rVV10 single point with band energies, 3 runs (6 atoms, 98 k-points): from 8 s (bands at 14 k-points) to 13 s (bands at 53 k-points) on 4 vCPUs (AMD EPYC), summing to 31 s.", "Our DFT code, r²SCAN+rVV10+SOC single point with band energies (6 atoms, 72 k-points, bands at 9 k-points): 20 s on 4 vCPUs (AMD EPYC).", "Our DFT code, r²SCAN+rVV10+SOC single point with band energies (6 atoms, 72 k-points, with a search for the band edges over many further k-points): 5 s on 16 vCPUs (AMD EPYC).", "Together these used 8.0 vCPU-minutes."]}}